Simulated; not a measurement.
{"formula": "MgCd4Te5", "space_group": "I-4m2", "property": "surface energy and band edges", "of": {"face": "(0 0 1)", "terminations": ["half a plane of Cd, with Te at 1.63 Å, Cd at 3.27 Å, Te at 4.90 Å, Cd at 6.54 Å, Te at 8.17 Å and Cd at 9.80 Å beneath it as cut", "half a plane of Cd, with Te at 1.64 Å and Mg at 3.22 Å beneath it as cut"]}, "method": {"name": "r²SCAN+rVV10 on a slab, with HSE06 for the band edges that are marked so", "program": "dft", "known_error": "In our tests on ten faces, ionisation energies were on average 0.4 eV off in HSE06 and 0.8 in r²SCAN, and up to 1.1 and 1.7 too low (MgO), and seven faces' affinities 0.3 and 0.4 eV off on average, and up to 0.9 and 1.2; the surface energy is untested."}, "notes": ["The cut leaves half of one plane on each side, and a face that ends in a whole plane can have very different values.", "The cut breaks 9.4 Cd–Te (2.82 to 2.83 Å) bonds per nm², for the two new faces together.", "The slab's two sides differ, so its energy and stress are their means, and any pair of numbers is in the order of the terminations.", "The slab is bare and stoichiometric. A learned potential (PET-OMat) chose its cut and starting positions, from which r²SCAN+rVV10 relaxed it, with its middle held. A reconstruction may have been missed.", "The remaining notes are on the crystal's structure and ground state.", "The gap in r²SCAN+rVV10 is typically 20 to 30% too narrow, by our tests.", "With spin–orbit coupling a gap in r²SCAN+rVV10 is usually too narrow, so it needn't be nearer the real one than the gap without."], "caution": "Some of these results are doubtful; see the notes after them.", "structure": {"cell": {"a": 4.602, "c": 32.477}, "sites": [["Mg", "2a", 0, 0, 0], ["Cd", "4e", 0, 0, 0.1997], ["Cd", "4e", 0, 0, 0.4009], ["Te", "2c", 0, 0.5, 0.25], ["Te", "4f", 0, 0.5, 0.0484], ["Te", "4f", 0, 0.5, 0.6494]], "relaxed_in": "r²SCAN+rVV10", "starting_structure": "a calculated one, made by putting other elements into a structure from the Materials Project or the Crystallography Open Database and relaxing it with the learned potential PET-OMat", "slab": {"atoms": 40, "thickness_A": 32.5, "surface_cell": {"a": 6.51, "b": 6.51, "gamma": 90.0}}}, "values": {"mean_surface_energy_J_per_m2": 0.45, "ionisation_energy_eV": [5.41, 5.53], "electron_affinity_eV": [3.93, 4.06], "ionisation_energy_hse06_eV": [5.61, 5.73], "electron_affinity_hse06_eV": [3.76, 3.88], "mean_tensile_surface_stress_averaged_over_directions_N_per_m": 0.0, "outer_atoms_move_out_from_slab_middle_A": [{"Cd": -1.51}, {"Cd": -1.54}]}, "ground_state": {"method": "r²SCAN+rVV10", "program": "dft", "energy_above_hull_meV_per_atom": 1, "magnetic_order": "none"}, "notes_on_the_results": {"notes": ["Relaxing moves Cd atoms by up to 1.5 Å, so the values are of a face that has rearranged, and may no longer end as it was cut.", "The values leave out spin–orbit coupling, which takes the crystal's gap from 1.47 to 1.22 eV, and can move both band edges.", "Another cut of this face gives 0.45 J/m², as the mean of its two sides."]}, "run_times": {"this_property": ["The learned potential PET-OMat, first guess at the structure, which DFT may not use (10 atoms): 7 s on 4 vCPUs (Intel Xeon).", "The learned potential PET-OMat, screening and relaxations of candidate slabs, 4 runs (at most 128 atoms): from 29 s (1 face) to 4.8 min (14 faces) on 16 vCPUs (Intel Xeon), summing to 6.8 min.", "r²SCAN+rVV10 relaxation in a fixed cell, 2 runs (cell with vacuum): 51 s (20 atoms, 9 k-points, 5 steps) and 3.4 min (50 atoms, 3 k-points, 4 steps) on 4 vCPUs (Intel Xeon 6975P-C).", "r²SCAN+rVV10 relaxation in a fixed cell (50 atoms, 4 k-points, cell with vacuum, 4 steps): 5 s on one H100 GPU.", "r²SCAN+rVV10 single point, 6 runs: from 13 s (10 atoms, 44 k-points) to 2.8 min (50 atoms, 5 k-points, cell with vacuum) on 4 vCPUs, summing to 7.2 min.", "r²SCAN+rVV10 relaxation in a fixed cell, 3 runs (cell with vacuum, 5 steps): from 55 s (40 atoms, 9 k-points) to 2.4 min (80 atoms, 3 k-points) on 16 vCPUs (Intel Xeon), summing to 4.3 min.", "r²SCAN+rVV10 relaxation in a fixed cell (20 atoms, 9 k-points, cell with vacuum, 6 steps): 1.9 min on 4 vCPUs (AMD EPYC 7R43).", "r²SCAN+rVV10 relaxation in a fixed cell (80 atoms, 4 k-points, cell with vacuum, 5 steps): 7 s on one H100 GPU.", "r²SCAN+rVV10 single point, 9 runs (cell with vacuum): from 11 s (50 atoms, 2 k-points) to 8.5 min (50 atoms, 48 k-points) on 16 vCPUs, summing to 19 min.", "r²SCAN+rVV10 single point, 6 runs: from 26 s (20 atoms, 4 k-points, cell with vacuum) to 5.0 min (10 atoms, 720 k-points) on 4 vCPUs (Intel Xeon), summing to 9.3 min.", "r²SCAN+rVV10 single point, 2 runs (cell with vacuum): 5 s (50 atoms, 10 k-points) and 5 s (80 atoms, 5 k-points) on one H100 GPU.", "r²SCAN+rVV10 single point with band energies, 3 runs (cell with vacuum): from 31 s (40 atoms, 16 k-points, bands at 13 k-points) to 3.4 min (80 atoms, 4 k-points, bands at 10 k-points) on 16 vCPUs, summing to 5.6 min.", "r²SCAN+rVV10 single point with band energies, 2 runs (10 atoms, bands at 1 k-point): 7 s (25 k-points) and 14 s (49 k-points) on 4 vCPUs (Intel Xeon).", "r²SCAN+rVV10 single point with band energies (80 atoms, 5 k-points, bands at 13 k-points, cell with vacuum): 10 s on one H100 GPU.", "HSE06 single point (10 atoms, 49 k-points): 13 s on 16 vCPUs (AMD EPYC).", "HSE06 single point, 4 runs (cell with vacuum): from 41 s (20 atoms, 4 k-points) to 3.9 min (50 atoms, 3 k-points) on 16 vCPUs, summing to 6.6 min.", "Together these used 13 vCPU-hours and 32 s of an H100.", "These runs were for 6 cuts of its faces together."]}}